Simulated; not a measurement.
{"formula": "CaGeS2", "space_group": "P2_1/m", "property": "orbital make-up of the electronic states", "method": {"name": "r²SCAN+rVV10, with Löwdin's projections of the states", "program": "our DFT code", "known_error": "In our tests on 61 crystals, our DFT code and VASP agreed within 0.05 eV on a centre and 1 point on a share nine times in ten, but another choice of orbitals often changes a share by 10 to 60% of itself, and typically moves a centre by 0.1 eV, or by 0.3 for an early metal's d and 0.7 for a metal's p."}, "notes": ["Our DFT code projects the states on free atoms' orbitals, made orthogonal by Löwdin's method, and our own script averages over energy, so counts and shares are approximate.", "A shell's centre is the mean energy of the middle 80% of its filled states, over all its element's atoms, and its marks are the means around their 10% and 90% points. Its count includes its share of the bonds, so a formally empty shell has one too.", "Energies are from the valence-band top, and states are counted down to −17 eV. A shell may have gaps between its marks, so its centre is a mean and needn't be a level. Weight in a distant band can pull a mark far out, and the centre too.", "The shares of the highest filled and the lowest empty state are means over any states that are degenerate with them. Those within 0.3 eV can differ, since a flatter band nearby can outweigh that state.", "The rest of the states lies in shells that aren't named, such as most elements' outer s, or in no orbital, as between the atoms. Most metals' empty p shells aren't projected on, so their neighbours' counts and shares take in part of that weight.", "The empty d shell of Ca is projected on for the shares, and not for the counts.", "The d shell of Ca is wide enough to take in part of the neighbours' states, so its weight in the filled states can be too high.", "The remaining notes are on the crystal's structure and ground state.", "The gap in r²SCAN+rVV10 is typically 20 to 30% too narrow, by our tests."], "caution": "The crystal's structure or ground state is in some doubt; see the notes after the results.", "values": {"filled_shells": {"Ge 4s": {"electrons_per_atom": 1.9, "centre_eV": -6.74, "lower_mark_eV": -11.1, "upper_mark_eV": -1.0}, "Ge 4p": {"electrons_per_atom": 1.8, "centre_eV": null, "lower_mark_eV": null, "upper_mark_eV": -1.5}, "S 3p": {"electrons_per_atom": 4.9, "centre_eV": -3.07, "lower_mark_eV": -5.5, "upper_mark_eV": -1.6}}, "shares_within_0.3_eV_of_the_valence_band_top_percent": {"S 3p": 57, "Ge 4s": 30, "Ca 3d": 5, "Ge 4p": 4, "the rest": 4}, "shares_within_0.3_eV_of_the_conduction_band_bottom_percent": {"Ge 4p": 73, "S 3p": 7, "Ge 4s": 2, "Ca 3d": 1, "the rest": 17}, "shares_of_the_highest_filled_state_percent": {"S 3p": 57, "Ge 4s": 34, "Ca 3d": 5, "the rest": 4}, "shares_of_the_lowest_empty_state_percent": {"Ge 4p": 74, "S 3p": 8, "the rest": 18}}, "structure": {"cell": {"a": 4.049, "b": 3.877, "c": 11.181, "beta": 89.63}, "sites": [["Ca", "2e", 0.2482, 0.25, 0.372], ["Ge", "2e", 0.2186, 0.25, 0.8754], ["S", "2e", 0.1681, 0.25, 0.1236], ["S", "2e", 0.2499, 0.25, 0.6283]], "relaxed_in": "r²SCAN+rVV10", "starting_structure": "a calculated one from the Open Quantum Materials Database"}, "ground_state": {"method": "r²SCAN+rVV10", "program": "our DFT code", "energy_above_hull_meV_per_atom": 97, "magnetic_order": "none"}, "notes_on_the_results": {"notes": ["Part of Ge 4p lies far down, among the s bands, which pull its lower mark down to −13.1 eV, and can pull its centre too, which comes out at −4.73 eV, so neither is given as a value.", "The remaining notes are on the crystal's structure and ground state.", "The crystal's relaxation moved far from the starting structure.", "The crystal's strongest bonds, judged by their lengths, formed layers before its relaxation, and now form a three-dimensional network."]}, "run_times": {"this_property": ["Our DFT code, r²SCAN+rVV10 single point with density of states, 2 runs (8 atoms, 126 k-points, 980-point k-mesh for the density of states): 16 to 21 s each on 16 vCPUs.", "Of these, the runs added for the analysis of the shells (methods run: r²SCAN+rVV10) used 4.3 vCPU-minutes.", "Of these, the runs added for the analysis of the band edges (methods run: r²SCAN+rVV10) used 5.6 vCPU-minutes.", "A calculation may also rest on runs that weren't added for it."]}}